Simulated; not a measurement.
{"material": "amorphous Ge₂₉Si₂₈Te₄₃", "family": "selector and phase-change alloys", "design": {"base": "Te", "second": "Ge", "second_percent": 29, "third": "Si", "third_percent": 28, "fourth": null, "fourth_percent": 0}, "nominal_atomic_percent": {"Ge": 29.0, "Si": 28.0, "Te": 43.0}, "method": "One cell of this glass, which learned potentials quenched from the melt and DFT then relaxed. One cell's values scatter about the glass's. The melts were cooled under a load, which was chosen to bring six trial glasses near their measured densities. So fast a quench leaves more disorder than a real glass has, and the composition may really crystallise or unmix. VASP then calculated the cells in r²SCAN+rVV10 at one k-point, without spin. A cell counts as relaxed if no force is over 0.15 eV/Å. A learned potential proposes how the ions follow a strain or a field, and directions in which it slides are pinned. That can leave one cell's modulus a fifth too high. The moduli are Voigt's averages, an upper bound. Neighbours are counted within 0.4 Å of the sum of their covalent radii but not across four-membered rings, and their means are over the atoms. The mean bond length averages each kind of bond's median. The formation energy is from the elements' crystals and molecules, whose runs had their own cutoff and k-meshes, with no correction. The electrons' responses are plain r²SCAN's. The spectrum is of independent electrons on a finer mesh, with the empty bands raised by HSE06's shift. Tauc's line is fitted where α is 100,000 to 400,000 per cm. The index is at 1550 nm, from that spectrum alone. The index leaves out the defects' absorption, below the Tauc gap or under 0.25 eV in r²SCAN. A nearly gapless cell's index can be a fifth from the others'.", "check_against_measurements": {"summary": "Against measurements on chalcogenide films and glasses, this method's mean error, and its root-mean-square error in a change, were: density 3% low and 4% (32 cases, and 1 with no value); Young's modulus 14% low and 20% (32 cases); index 7% high and 11% (18 cases); dielectric constant κ 4% high and 24% (8 cases, and 2 with no value); Tauc gap 22% low and 29% (27 cases). Over amorphous materials of all sorts, they were 1% high and 2% for 50 bond lengths, and 1% high and 13% for 53 coordination numbers. Between like materials the Tauc gap did no better than predicting no change. There were too few cases to judge dielectric constant κ. No formation energy or thermal conductivity was compared.", "properties": {"density": {"bar": "met", "least_change_taken_as_resolved": "10%"}, "Young's modulus": {"bar": "missed, with an error in a change of 20%, against a bar of 13% and 44% for predicting no change", "least_change_taken_as_resolved": "22%"}, "refractive index": {"bar": "missed, with an error in a change of 11%, against a bar of 3.5% and 22% for predicting no change", "least_change_taken_as_resolved": "13%"}, "mean bond length": {"bar": "missed, with an error in a change of 2.7% among films, against a bar of 2% and 22% for predicting no change", "least_change_taken_as_resolved": "4%"}, "mean coordination number": {"bar": "missed, with an error in a change of 13% (15% among films), against a bar of 10% and 69% for predicting no change", "least_change_taken_as_resolved": "17%"}}, "failed": {"Tauc gap, between like materials": "an error in a change of 29%, against a bar of 9% and 24% for predicting no change"}}, "atoms_in_the_cell": {"Ge": 29, "Si": 28, "Te": 43}, "density_g_per_cm3": 4.772, "youngs_modulus_gpa": 37.62, "mean_coordination": 3.16, "mean_bond_length_angstrom": 2.55, "formation_energy_ev_per_atom": 0.075, "static_dielectric_constant": 16.216, "refractive_index": 3.996, "tauc_gap_ev": 0.873, "bulk_modulus_gpa": 25.987, "shear_modulus_gpa": 14.944, "electronic_dielectric_constant": 12.565, "hse06_gap_between_levels_at_gamma_ev": 0.845, "failures": [], "structure_from_the_learned_potential": {"cubic_cell_side_angstrom": 14.25, "positions_angstrom": {"Ge": [[12.162, 10.546, 10.385], [6.573, 1.185, 0.09], [11.238, 5.751, 3.355], [2.825, 9.395, 5.151], [2.408, 0.863, 13.2], [7.25, 13.583, 5.516], [7.16, 11.762, 2.397], [11.112, 2.008, 1.617], [1.675, 6.76, 1.524], [5.358, 5.95, 14.202], [6.173, 7.489, 10.749], [4.919, 1.293, 10.136], [5.982, 9.896, 7.24], [5.055, 11.399, 10.488], [13.915, 8.146, 7.908], [2.858, 4.577, 8.035], [13.548, 0.313, 10.895], [13.731, 12.171, 11.431], [0.541, 8.995, 1.787], [4.383, 2.31, 13.754], [10.157, 3.812, 4.476], [0.312, 3.621, 3.631], [12.267, 0.434, 3.35], [4.547, 6.311, 7.11], [7.874, 11.462, 6.524], [11.283, 3.8, 12.41], [12.495, 1.611, 12.754], [3.107, 4.919, 10.582], [12.833, 12.941, 5.022]], "Si": [[6.276, 13.878, 3.4], [0.777, 9.109, 12.021], [11.606, 9.297, 13.79], [13.13, 10.571, 4.975], [9.953, 6.56, 7.396], [11.36, 10.011, 6.38], [11.975, 6.744, 10.813], [8.67, 1.958, 13.394], [5.768, 13.296, 13.664], [0.662, 9.841, 6.33], [8.341, 8.687, 4.265], [12.923, 13.024, 7.416], [5.747, 0.187, 7.123], [4.229, 1.4, 5.852], [13.468, 8.481, 10.305], [2.429, 7.566, 12.567], [6.982, 1.655, 2.403], [11.013, 9.454, 1.834], [5.572, 3.516, 2.869], [12.654, 7.184, 4.613], [0.283, 5.772, 4.85], [12.881, 9.073, 3.221], [3.822, 7.217, 10.746], [11.814, 7.769, 6.703], [13.869, 9.843, 13.96], [9.202, 1.955, 3.183], [11.385, 11.451, 8.244], [9.511, 10.496, 5.085]], "Te": [[1.869, 11.158, 11.084], [5.236, 3.636, 11.655], [6.338, 5.876, 2.521], [9.188, 12.608, 8.535], [4.546, 12.317, 7.964], [11.535, 6.773, 13.321], [6.441, 5.555, 8.971], [9.382, 7.489, 2.186], [6.114, 9.662, 3.598], [0.975, 12.006, 7.661], [9.801, 4.082, 7.092], [10.483, 0.136, 13.978], [9.708, 7.251, 9.797], [9.923, 11.671, 2.802], [7.136, 9.773, 9.756], [6.544, 13.578, 11.268], [13.72, 12.35, 14.054], [12.653, 1.003, 8.554], [12.666, 4.426, 10.198], [2.51, 6.81, 4.16], [3.798, 14.072, 3.894], [6.976, 11.152, 14.133], [9.08, 3.912, 0.648], [1.817, 0.958, 10.666], [3.339, 12.881, 14.217], [0.273, 1.795, 0.213], [7.456, 7.162, 12.951], [3.782, 8.208, 0.378], [0.36, 5.561, 7.438], [3.37, 3.419, 1.622], [10.213, 10.594, 12.135], [2.108, 10.735, 2.964], [9.3, 2.603, 11.075], [9.476, 0.587, 5.399], [0.525, 14.068, 3.7], [5.613, 3.479, 5.38], [1.417, 5.253, 12.605], [13.151, 4.952, 1.733], [2.113, 2.189, 7.019], [3.214, 8.274, 8.58], [12.469, 2.573, 5.032], [7.73, 7.276, 6.243], [6.944, 1.844, 8.516]]}}, "structure_relaxed_by_dft": {"cubic_cell_side_angstrom": 14.287, "positions_angstrom": {"Ge": [[12.271, 10.615, 10.38], [6.671, 1.239, 0.125], [11.23, 5.824, 3.315], [2.796, 9.486, 5.195], [2.499, 0.854, 13.234], [7.28, 13.597, 5.546], [7.173, 11.764, 2.393], [11.089, 2.137, 1.66], [1.628, 6.765, 1.576], [5.317, 5.904, 14.282], [6.069, 7.454, 10.81], [4.969, 1.263, 10.177], [5.913, 9.952, 7.274], [5.084, 11.526, 10.612], [13.985, 8.149, 7.904], [2.83, 4.486, 7.897], [13.647, 0.325, 10.921], [13.863, 12.216, 11.422], [0.509, 9.005, 1.795], [4.443, 2.347, 13.799], [10.181, 3.901, 4.515], [0.271, 3.765, 3.558], [12.429, 0.508, 3.282], [4.554, 6.296, 7.125], [7.857, 11.477, 6.586], [11.328, 3.859, 12.501], [12.582, 1.639, 12.788], [3.043, 4.762, 10.526], [12.752, 13.012, 5.024]], "Si": [[6.396, 13.928, 3.381], [0.766, 9.037, 12.014], [11.644, 9.38, 13.816], [13.118, 10.646, 5.032], [9.998, 6.575, 7.416], [11.361, 10.024, 6.438], [11.986, 6.827, 10.832], [8.736, 2.031, 13.423], [5.883, 13.381, 13.717], [0.619, 9.884, 6.342], [8.363, 8.683, 4.312], [12.933, 13.055, 7.43], [5.714, 0.146, 7.127], [4.225, 1.345, 5.804], [13.504, 8.513, 10.293], [2.384, 7.455, 12.546], [7.067, 1.714, 2.445], [11.019, 9.536, 1.837], [5.577, 3.505, 2.949], [12.643, 7.251, 4.598], [0.25, 5.86, 4.854], [12.895, 9.172, 3.25], [3.721, 7.085, 10.685], [11.853, 7.787, 6.708], [13.928, 9.818, 13.955], [9.241, 1.961, 3.333], [11.413, 11.483, 8.275], [9.505, 10.506, 5.155]], "Te": [[1.964, 11.063, 11.149], [5.275, 3.646, 11.6], [6.28, 5.907, 2.594], [9.188, 12.581, 8.616], [4.484, 12.382, 8.047], [11.38, 6.877, 13.342], [6.465, 5.564, 8.976], [9.371, 7.557, 2.173], [6.142, 9.622, 3.557], [0.936, 12.02, 7.726], [9.844, 4.081, 7.161], [10.519, 0.2, 14.058], [9.715, 7.336, 9.8], [9.902, 11.711, 2.866], [7.054, 9.748, 9.826], [6.688, 13.703, 11.322], [13.898, 12.318, 14.07], [12.708, 0.998, 8.572], [12.705, 4.527, 10.236], [2.496, 6.898, 4.197], [3.902, 14.024, 3.813], [7.05, 11.197, 14.164], [9.13, 4.004, 0.64], [1.917, 0.921, 10.684], [3.462, 12.882, 14.218], [0.33, 1.689, 0.228], [7.39, 7.122, 12.998], [3.724, 8.19, 0.309], [0.291, 5.501, 7.415], [3.375, 3.328, 1.697], [10.32, 10.708, 12.122], [2.162, 10.729, 2.905], [9.323, 2.713, 11.108], [9.459, 0.678, 5.589], [0.585, 14.039, 3.829], [5.695, 3.408, 5.463], [1.509, 5.091, 12.706], [13.103, 5.053, 1.659], [2.007, 2.161, 6.748], [3.182, 8.263, 8.56], [12.537, 2.657, 5.006], [7.733, 7.248, 6.277], [7.003, 1.751, 8.514]]}}, "run_times": ["melt and quench on a learned NEP in LAMMPS, and an anneal on PET-MAD-S 1.6, 6 runs (100 atoms): 748 to 1,297 s each on 4 vCPUs (AMD EPYC, Intel Xeon).", "r²SCAN+rVV10 relaxation in VASP, 6 runs (100 atoms): 532 to 1,060 s each on 16 vCPUs (AMD EPYC).", "r²SCAN response to a field in VASP, 4 runs (100 atoms): 1,809 to 2,609 s each on 16 vCPUs (AMD EPYC).", "r²SCAN+rVV10 force constants in VASP, 4 runs (100 atoms): 351 to 636 s each on 16 vCPUs (AMD EPYC, Intel Xeon).", "r²SCAN+rVV10 elastic constants in VASP, 6 runs (100 atoms): 795 to 1,401 s each on 16 vCPUs (AMD EPYC).", "HSE06 levels in VASP, 4 runs (100 atoms): 154 to 217 s each on 16 vCPUs (AMD EPYC, Intel Xeon).", "r²SCAN optical spectrum in VASP, 4 runs (100 atoms): 428 to 657 s each on 16 vCPUs (AMD EPYC, Intel Xeon)."]}